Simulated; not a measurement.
{"formula": "Cs5AgBi2", "space_group": "R-3m", "property": "Bader charges", "method": {"name": "r²SCAN+rVV10, with Bader's analysis of the density", "program": "our DFT code", "known_error": "In our tests on over 100 crystals, our DFT code's and VASP's mean charges of an element differed by 0.01 e in the median, and by about 0.3 e at most, in perchlorates, where our DFT code's match a calculation with all the electrons."}, "notes": ["Sites are numbered by element in the order of the structure's list, and are given only where an element's atoms differ by 0.05 e or more.", "A Bader charge is not an oxidation state: in a salt it's usually smaller, and in an alloy it also counts how the atoms share the space.", "Our own script averages the atoms' charges, and gives any maximum of the density on a bond between two like atoms of a non-metal or metalloid to those atoms.", "The values leave out spin–orbit coupling.", "The remaining notes are on the crystal's structure and ground state.", "With spin–orbit coupling a gap in r²SCAN+rVV10 is usually too narrow, so it needn't be nearer the real one than the gap without."], "caution": "The crystal's structure or ground state is in some doubt; see the notes after the results.", "structure": {"cell": {"a": 6.504, "c": 30.578}, "sites": [["Cs", "3a", 0, 0, 0], ["Cs", "6c", 0, 0, 0.1385], ["Cs", "6c", 0, 0, 0.2836], ["Ag", "3b", 0, 0, 0.5], ["Bi", "6c", 0, 0, 0.4104]], "relaxed_in": "r²SCAN+rVV10", "starting_structure": "a calculated one from the Alexandria database"}, "values": {"mean_charges_e": {"Cs": 0.65, "Ag": -0.48, "Bi": -1.39}, "charges_of_unlike_sites_e": {"Cs1": 0.67, "Cs2": 0.68, "Cs3": 0.62}, "mean_basin_volumes_Å3": {"Cs": 42.5, "Ag": 35.1, "Bi": 62.9}}, "ground_state": {"method": "r²SCAN+rVV10", "program": "our DFT code", "energy_above_hull_meV_per_atom": 0, "magnetic_order": "none"}, "notes_on_the_results": {"notes": ["The remaining notes are on the crystal's structure and ground state.", "At its size, the gap in r²SCAN+rVV10 is typically 20 to 40% too narrow, by our tests, and can be under half the real one."]}, "run_times": {"this_property": ["Our DFT code, r²SCAN+rVV10 single point with Bader charges (8 atoms, 108 k-points): 34 s on 4 vCPUs (Intel Xeon)."]}}